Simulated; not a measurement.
{"formula": "Ca6Rh2Sn", "space_group": "Immm", "property": "relaxed structure and formation energy", "method": {"name": "r²SCAN", "program": "dft", "known_error": "On alloys and other crystals with few anions or none in our tests, it missed measured formation enthalpies by 0.05 eV per atom and volumes by 1.5% on average. Its competing phases and elements may have used any of our builds. Put on one zero, their energies agreed within 0.13 meV per atom in nine of ten, but about one magnetic run in fifty ended in another state."}, "notes": ["The values with spin–orbit coupling rest on a further run, with no atom moved and the spins started along c. All the others leave it out.", "The hull is built from a list of measured and predicted phases of these elements, in the same method. Most of those were relaxed by a learned potential and then loosely by DFT, which in a few left the potential's cell as it was.", "In our tests the cohesive energies of 22 transition metals missed by 0.4 eV per atom on average, and a compound carries its elements' errors in proportion.", "The states at the Fermi level are averaged over about 0.1 eV.", "A label such as Ca1 counts that element's sites, in the structure's order.", "The formation energy is relative to fcc Ca, fcc Rh and grey Sn.", "Our list of phases has no other structure of this formula, so none was compared.", "r²SCAN puts grey tin, the reference for Sn, about 0.1 eV per atom too far below white tin, the metal (against the real difference in Mehl et al., arXiv:2010.07168). So a metal's formation energy can be about 0.1 eV too high for each Sn atom, as our fit to measured intermetallics also finds, with a wide scatter. That changes its energy above the hull only where elemental Sn is a competing phase.", "r²SCAN can give a metal moments that are too large, or that the real one lacks, and can choose the wrong order."], "structure": {"cell": {"a": 9.616, "b": 9.734, "c": 10.724}, "sites": [["Ca", "8l", 0, 0.1866, 0.1694], ["Ca", "8m", 0.2959, 0, 0.2397], ["Ca", "8n", 0.3183, 0.2885, 0], ["Rh", "4e", 0.1479, 0, 0], ["Rh", "4i", 0, 0, 0.3797], ["Sn", "2b", 0, 0.5, 0.5], ["Sn", "2d", 0.5, 0, 0.5]], "relaxed_in": "r²SCAN", "before_relaxation": {"source": "a calculated one from the Alexandria database", "space_group": "Immm", "cell": {"a": 9.636, "b": 9.7, "c": 10.812}, "sites": [["Ca", "8l", 0, 0.1854, 0.1663], ["Ca", "8m", 0.2981, 0, 0.2413], ["Ca", "8n", 0.3192, 0.2883, 0], ["Rh", "4e", 0.1609, 0, 0], ["Rh", "4i", 0, 0, 0.3758], ["Sn", "2b", 0, 0.5, 0.5], ["Sn", "2d", 0.5, 0, 0.5]]}}, "values": {"formation_energy_eV_per_atom": -0.457, "energy_above_hull_meV_per_atom": 31, "cohesive_energy_eV_per_atom": 3.42, "band_gap_eV": 0.0, "states_at_fermi_level_per_eV_per_atom": 0.41, "unenhanced_sommerfeld_coefficient_mJ_per_K2_per_mol_of_atoms": 0.96, "density_g_per_cm3": 3.74, "volume_Å3_per_atom": 27.88, "magnetic_order": "ferromagnetic", "kind_of_order_is_decided_in_this_method": true, "net_moment_μB_per_formula_unit": 1.29, "formation_energy_with_spin_orbit_eV_per_atom": -0.455, "band_gap_with_spin_orbit_eV": 0.0, "states_at_fermi_level_with_spin_orbit_per_eV_per_atom": 0.4, "dimensions_of_bonding": 3, "is_polar": false, "nearest_neighbours_Å": {"Rh–Rh": 2.58, "Ca–Rh": 2.9, "Ca–Sn": 3.23}, "neighbours": {"Ca1": "3 Rh (1 at 2.90 and 2 at 2.94 Å), 8 Ca at 3.46 to 3.76 Å and 1 Sn at 3.55 Å", "Ca2": "2 Rh at 2.94 and 3.22 Å, 2 Sn at 3.23 and 3.41 Å and 9 Ca at 3.46 to 3.92 Å", "Ca3": "3 Rh (2 at 2.99 and 1 at 3.25 Å), 2 Sn at 3.31 and 3.69 Å and 7 Ca at 3.49 to 3.81 Å", "Rh1": "1 Rh at 2.84 Å, 8 Ca (6 at 2.94 and 2 at 3.25 Å) and 1 Sn at 3.39 Å", "Rh2": "1 Rh at 2.58 Å and 8 Ca (2 at 2.90, 4 at 2.99 and 2 at 3.22 Å)", "Sn1": "8 Ca (4 at 3.23 and 4 at 3.31 Å) and 2 Rh at 3.39 Å", "Sn2": "12 Ca (4 at 3.41, 4 at 3.55 and 4 at 3.69 Å) [icosahedron]"}, "lowest_mixture_of_other_formulas": [{"formula": "Ca5Rh2Sn", "space_group": "I4/mcm", "share_of_atoms": 0.444, "formation_energy_eV_per_atom": -0.518, "structure_is_by_analogy": true}, {"formula": "Ca5Rh2", "space_group": "C2/c", "share_of_atoms": 0.389, "formation_energy_eV_per_atom": -0.333, "structure_is_from": "Alexandria"}, {"formula": "Ca2Sn", "space_group": "Pnma", "share_of_atoms": 0.167, "formation_energy_eV_per_atom": -0.766, "structure_is_from": "the Materials Project"}], "energy_above_that_mixture_meV_per_atom": 31}, "notes_on_the_results": {"notes": ["DFT reaches this structure both by itself and after a learned potential has taken the relaxation's first steps. No distortion of lower symmetry was looked for, except any that an order of spins or orbitals brings, so the crystal may be unstable against one."]}, "run_times": {"relaxation_and_ground_state": ["The learned potential PET-MAD, first guess at the structure, which DFT may not use (18 atoms): 8 s on 4 vCPUs (AMD EPYC).", "r²SCAN single point, 3 runs (18 atoms): from 45 s (96 k-points, light settings) to 64 s (3×3×3 k-mesh, spin-polarised) on 4 vCPUs (Intel Xeon), summing to 2.7 min.", "r²SCAN single point, 23 runs (spin-polarised): from 24 s (18 atoms, 96 k-points, light settings) to 3.6 min (36 atoms, 48 k-points, light settings) on 16 vCPUs, summing to 32 min.", "r²SCAN relaxation, 3 runs (spin-polarised): from 15 s (18 atoms, 3×3×3 k-mesh, 4 steps) to 3.1 min (36 atoms, 48 k-points, 4 steps) on 16 vCPUs, summing to 5.1 min.", "r²SCAN single point with band energies (18 atoms, 192 k-points, bands at 95 k-points, spin-polarised): 1.7 min on 16 vCPUs (Intel Xeon).", "r²SCAN single point with density of states (18 atoms, 45 k-points, 360-point k-mesh for the density of states, spin-polarised): 91 s on 16 vCPUs (Intel Xeon).", "r²SCAN+SOC single point with density of states (18 atoms, 45 k-points, 360-point k-mesh for the density of states): 80 s on 16 vCPUs (AMD EPYC).", "Together these used 11 vCPU-hours."]}}